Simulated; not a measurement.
{"material": "amorphous Ge₂₇As₂₄Se₂₉Te₂₀", "family": "infrared chalcogenide glasses", "design": {"base": "As", "second": "Ge", "second_percent": 27, "third": "Se", "third_percent": 29, "fourth": "Te", "fourth_percent": 20}, "nominal_atomic_percent": {"As": 24.0, "Ge": 27.0, "Se": 29.0, "Te": 20.0}, "method": "One cell of this glass, which learned potentials quenched from the melt and DFT then relaxed. One cell's values scatter about the glass's. The melts were cooled under a load, which was chosen to bring six trial glasses near their measured densities. So fast a quench leaves more disorder than a real glass has, and the composition may really crystallise or unmix. VASP then calculated the cells in r²SCAN+rVV10 at one k-point, without spin. A cell counts as relaxed if no force is over 0.15 eV/Å. A learned potential proposes how the ions follow a strain or a field, and directions in which it slides are pinned. That can leave one cell's modulus a fifth too high. The moduli are Voigt's averages, an upper bound. Neighbours are counted within 0.4 Å of the sum of their covalent radii but not across four-membered rings, and their means are over the atoms. The mean bond length averages each kind of bond's median. The formation energy is from the elements' crystals and molecules, whose runs had their own cutoff and k-meshes, with no correction. The electrons' responses are plain r²SCAN's. The spectrum is of independent electrons on a finer mesh, with the empty bands raised by HSE06's shift. Tauc's line is fitted where α is 100,000 to 400,000 per cm. The index is at 1550 nm, from that spectrum alone. The index leaves out the defects' absorption, below the Tauc gap or under 0.25 eV in r²SCAN. A nearly gapless cell's index can be a fifth from the others'.", "check_against_measurements": {"summary": "Against measurements on chalcogenide films and glasses, this method's mean error, and its root-mean-square error in a change, were: density 3% low and 4% (32 cases, and 1 with no value); Young's modulus 14% low and 20% (32 cases); index 7% high and 11% (18 cases); dielectric constant κ 4% high and 24% (8 cases, and 2 with no value); Tauc gap 22% low and 29% (27 cases). Over amorphous materials of all sorts, they were 1% high and 2% for 50 bond lengths, and 1% high and 13% for 53 coordination numbers. Between like materials the Tauc gap did no better than predicting no change. There were too few cases to judge dielectric constant κ. No formation energy or thermal conductivity was compared.", "properties": {"density": {"bar": "met", "least_change_taken_as_resolved": "10%"}, "Young's modulus": {"bar": "missed, with an error in a change of 20%, against a bar of 13% and 44% for predicting no change", "least_change_taken_as_resolved": "22%"}, "refractive index": {"bar": "missed, with an error in a change of 11%, against a bar of 3.5% and 22% for predicting no change", "least_change_taken_as_resolved": "13%"}, "mean bond length": {"bar": "missed, with an error in a change of 2.7% among films, against a bar of 2% and 22% for predicting no change", "least_change_taken_as_resolved": "4%"}, "mean coordination number": {"bar": "missed, with an error in a change of 13% (15% among films), against a bar of 10% and 69% for predicting no change", "least_change_taken_as_resolved": "17%"}}, "failed": {"Tauc gap, between like materials": "an error in a change of 29%, against a bar of 9% and 24% for predicting no change"}}, "atoms_in_the_cell": {"As": 24, "Ge": 27, "Se": 29, "Te": 20}, "density_g_per_cm3": 4.919, "youngs_modulus_gpa": 27.185, "mean_coordination": 2.8, "mean_bond_length_angstrom": 2.506, "formation_energy_ev_per_atom": -0.039, "static_dielectric_constant": 18.959, "refractive_index": 3.614, "tauc_gap_ev": 0.93, "bulk_modulus_gpa": 19.925, "shear_modulus_gpa": 10.681, "electronic_dielectric_constant": 11.736, "hse06_gap_between_levels_at_gamma_ev": 0.903, "failures": [], "structure_from_the_learned_potential": {"cubic_cell_side_angstrom": 14.215, "positions_angstrom": {"As": [[10.98, 10.996, 1.19], [2.03, 3.247, 9.212], [6.804, 11.998, 1.206], [0.866, 12.611, 12.978], [7.869, 6.224, 8.548], [9.197, 8.926, 9.655], [11.092, 7.327, 10.104], [11.642, 12.314, 3.232], [10.299, 7.26, 5.701], [0.198, 2.064, 0.578], [12.144, 4.723, 5.687], [9.253, 1.508, 9.866], [9.782, 9.722, 5.683], [10.105, 5.274, 9.13], [12.896, 12.721, 14.207], [8.144, 6.061, 6.102], [2.963, 11.918, 3.242], [13.909, 12.499, 2.201], [2.919, 5.745, 5.17], [13.677, 3.997, 3.94], [0.766, 0.524, 2.466], [6.281, 4.958, 2.865], [4.206, 9.798, 2.861], [13.634, 12.99, 10.985]], "Ge": [[3.767, 5.057, 2.922], [1.148, 0.849, 12.889], [4.868, 1.635, 1.938], [11.232, 3.947, 12.512], [4.606, 0.092, 12.711], [13.183, 1.602, 3.698], [2.219, 8.362, 2.5], [11.982, 7.999, 13.2], [7.603, 13.854, 4.181], [1.798, 10.308, 8.532], [2.64, 9.337, 6.361], [14.149, 6.747, 12.611], [1.326, 3.879, 5.548], [9.103, 13.175, 9.741], [7.862, 7.991, 3.05], [10.929, 1.238, 6.477], [3.612, 8.004, 10.609], [3.668, 2.342, 7.587], [6.774, 4.015, 8.555], [12.291, 0.921, 0.286], [7.364, 12.462, 12.982], [6.063, 11.369, 11.161], [3.642, 4.988, 9.908], [4.471, 12.945, 4.935], [10.129, 10.066, 11.614], [10.659, 9.837, 7.954], [3.294, 13.116, 7.213]], "Se": [[2.362, 1.727, 5.708], [4.76, 0.441, 8.401], [6.548, 11.746, 4.706], [9.645, 12.465, 12.121], [13.071, 0.478, 5.783], [11.409, 1.654, 8.807], [0.499, 4.373, 7.762], [4.178, 10.971, 8.045], [5.253, 3.932, 6.703], [9.897, 6.793, 3.388], [3.042, 6.102, 11.94], [3.923, 12.418, 11.427], [7.157, 11.969, 9.084], [5.469, 0.976, 4.225], [11.184, 1.362, 2.363], [4.275, 13.792, 0.841], [8.271, 13.786, 1.849], [5.644, 3.899, 10.635], [3.223, 1.919, 12.263], [7.83, 1.94, 8.009], [14.007, 1.163, 10.953], [12.46, 10.055, 11.847], [2.912, 2.956, 2.159], [2.85, 6.44, 1.221], [9.245, 4.636, 11.312], [6.913, 0.559, 12.444], [3.918, 6.92, 8.5], [1.755, 9.455, 10.756], [10.714, 1.611, 12.845]], "Te": [[6.754, 3.122, 1.036], [6.435, 7.895, 5.247], [9.335, 13.374, 6.23], [0.795, 12.747, 8.667], [13.323, 4.627, 11.17], [12.244, 10.327, 4.957], [12.727, 8.265, 8.229], [11.203, 5.079, 0.633], [4.029, 10.109, 0.281], [13.925, 5.645, 0.855], [10.06, 3.319, 5.2], [8.65, 10.45, 2.553], [6.626, 6.846, 1.118], [11.281, 12.337, 8.46], [0.905, 7.362, 4.586], [5.973, 8.794, 11.394], [9.321, 8.343, 13.341], [1.043, 9.622, 0.548], [1.305, 11.369, 5.155], [12.489, 8.833, 1.491]]}}, "structure_relaxed_by_dft": {"cubic_cell_side_angstrom": 14.266, "positions_angstrom": {"As": [[11.034, 10.845, 1.241], [1.963, 3.22, 9.13], [6.944, 12.044, 1.232], [0.687, 12.621, 13.03], [7.811, 6.323, 8.668], [9.188, 9.065, 9.8], [11.052, 7.412, 10.213], [11.639, 12.218, 3.294], [10.265, 7.264, 5.915], [0.213, 1.99, 0.67], [12.386, 5.041, 5.081], [9.271, 1.542, 9.927], [9.774, 9.705, 5.759], [10.065, 5.353, 9.213], [12.822, 12.79, 0.029], [8.095, 6.086, 6.209], [3.019, 11.881, 3.204], [13.886, 12.415, 2.193], [2.962, 5.753, 5.138], [13.987, 3.882, 3.682], [0.759, 0.381, 2.512], [6.381, 4.817, 2.911], [4.28, 9.738, 3.022], [13.49, 13.044, 11.056]], "Ge": [[3.853, 4.976, 2.917], [1.084, 0.792, 12.975], [4.909, 1.589, 1.901], [11.256, 3.997, 12.56], [4.596, 0.067, 12.747], [13.283, 1.548, 3.763], [2.317, 8.304, 2.501], [11.972, 7.899, 13.384], [7.64, 13.962, 4.102], [1.726, 10.579, 8.541], [2.445, 9.467, 6.38], [14.177, 6.812, 12.418], [1.398, 3.836, 5.48], [9.089, 13.266, 9.706], [8.039, 7.859, 3.098], [11.041, 1.388, 6.519], [3.464, 8.091, 10.608], [3.714, 2.323, 7.597], [6.721, 4.12, 8.68], [12.293, 0.954, 0.385], [7.423, 12.485, 13.011], [6.076, 11.4, 11.23], [3.487, 5.014, 9.884], [4.473, 12.975, 4.941], [10.215, 10.151, 11.73], [10.62, 9.944, 8.042], [3.267, 13.266, 7.222]], "Se": [[2.47, 1.705, 5.668], [4.898, 0.449, 8.368], [6.597, 11.84, 4.608], [9.689, 12.573, 12.093], [13.166, 0.511, 5.902], [11.446, 1.64, 8.906], [0.416, 4.315, 7.635], [4.139, 11.014, 7.892], [5.246, 4.017, 6.788], [10.127, 6.708, 3.585], [2.841, 6.158, 11.918], [3.928, 12.378, 11.568], [7.14, 12.002, 9.125], [5.486, 0.973, 4.21], [11.235, 1.38, 2.501], [4.279, 13.819, 0.83], [8.415, 13.853, 1.802], [5.504, 3.976, 10.706], [3.144, 1.829, 12.224], [7.904, 2.127, 8.067], [13.863, 1.2, 11.153], [12.51, 10.054, 12.022], [2.949, 2.893, 2.147], [3.082, 6.429, 1.201], [9.228, 4.694, 11.417], [6.901, 0.528, 12.457], [3.825, 6.971, 8.525], [1.693, 9.621, 10.756], [10.648, 1.708, 13.047]], "Te": [[6.817, 3.043, 1.0], [6.37, 7.815, 5.16], [9.315, 13.637, 6.166], [0.91, 13.067, 8.962], [13.252, 4.662, 11.042], [12.276, 10.25, 5.015], [12.693, 8.402, 8.355], [11.483, 5.156, 0.629], [4.283, 9.907, 0.412], [14.26, 5.659, 0.638], [10.296, 3.514, 5.252], [8.696, 10.376, 2.588], [6.874, 6.661, 1.119], [11.258, 12.455, 8.418], [0.877, 7.272, 4.448], [5.88, 8.817, 11.333], [9.322, 8.45, 13.452], [1.303, 9.691, 0.533], [1.211, 11.491, 5.062], [12.672, 8.779, 1.578]]}}, "run_times": ["melt and quench on a learned NEP in LAMMPS, and an anneal on PET-MAD-S 1.6, 6 runs (100 atoms): 725 to 911 s each on 4 vCPUs (Intel Xeon).", "r²SCAN+rVV10 relaxation in VASP, 6 runs (100 atoms): 495 to 1,409 s each on 16 vCPUs (AMD EPYC, Intel Xeon).", "r²SCAN response to a field in VASP, 4 runs (100 atoms): 2,068 to 3,346 s each on 16 vCPUs (AMD EPYC, Intel Xeon).", "r²SCAN+rVV10 force constants in VASP, 4 runs (100 atoms): 543 to 619 s each on 16 vCPUs (AMD EPYC, Intel Xeon).", "r²SCAN+rVV10 elastic constants in VASP, 6 runs (100 atoms): 649 to 1,136 s each on 16 vCPUs (AMD EPYC, Intel Xeon).", "HSE06 levels in VASP, 4 runs (100 atoms): 192 to 287 s each on 16 vCPUs (AMD EPYC).", "r²SCAN optical spectrum in VASP, 4 runs (100 atoms): 485 to 1,400 s each on 16 vCPUs (AMD EPYC, Intel Xeon)."]}